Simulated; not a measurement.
{"host": "amorphous Ta₃₆Si₁₄N₅₀", "what": "The cells of an amorphous conductor, as hosts for diffusing guests.", "lab_check": "Only four hosts' densities were compared with measured ones, and with no pass mark. The main method's was 3% under that of Ta–Si–N (from Pokela et al.'s atomic density, 1991), 7% over that of Ni–P (Ogi et al., 2002), 0.2% under that of CuZr (as quoted in arXiv:2508.11989), and 3% under that of Pd₄Si (as quoted by Rodríguez et al., 2022).", "method": "Plane-wave PAW r²SCAN, with a Gaussian smearing of 0.1 eV. The lattices and values are on a shifted 2×2×2 mesh, and the atoms were last relaxed at the one k-point (¼, ¼, ¼). PBEsol's and RPBE's densities only scale those cells to the same pressure. The states at the Fermi level are a mean over 0.5 eV, of both spins. Neighbours lie within 0.45 Å of the sum of the two covalent radii.", "cells": "3 periodic cells with no surface, chosen from four or five for a low energy and no strong Bragg peak, though so small a cell can be partly ordered or demixed. Learned potentials quenched them from the melt (NEP89, under 1 GPa, at about 500 K/ps; PET-MAD-S 1.6 at about 200 K/ps), with springs to keep hot anions from pairing. The learned PET-MAD-S 1.6 annealed each briefly and kept whichever of 320 or more local disturbances, swaps of unlike atoms among them, lowered it, and r²SCAN relaxed it to about zero stress. Such a glass can still settle further, and a deposited film can be more porous, less pure or crystalline.", "atoms_in_a_cell": {"N": 56, "Si": 16, "Ta": 40}, "in_r²SCAN_without_spin": {"density_g_cm3": 10.23, "one_cell's_rough_bulk_modulus_GPa": 190, "states_at_the_Fermi_level_per_eV_and_atom": 0.2}, "density_g_cm3": {"r²SCAN": 10.23, "PBEsol": 10.33, "RPBE": 9.91}, "neighbours_in_r²SCAN": {"Si around N": {"count": 0.67, "mean_Å": 1.76}, "Ta around N": {"count": 3.42, "mean_Å": 2.16}, "N around Si": {"count": 2.35, "mean_Å": 1.76}, "Si around Si": {"count": 0.38, "mean_Å": 2.46}, "Ta around Si": {"count": 4.31, "mean_Å": 2.83}, "N around Ta": {"count": 4.79, "mean_Å": 2.16}, "Si around Ta": {"count": 1.72, "mean_Å": 2.83}, "Ta around Ta": {"count": 7.3, "mean_Å": 3.23}}, "cells_in_r²SCAN_Å": [{"lattice": [[11.058, 0.048, -0.025], [0.049, 11.186, -0.173], [-0.024, -0.172, 11.262]], "atoms": "N 7.85 2.58 7.03; N 5.36 3.42 6.56; N 5.18 3.32 3.93; N 9.41 0.86 8.67; N 1.79 5.10 7.65; N 10.65 1.60 3.09; N 4.02 5.47 2.74; N 6.28 8.24 1.54; N 7.89 8.06 3.85; N 3.74 8.73 0.53; N 10.21 2.83 5.60; N 10.46 8.67 4.58; N 9.16 8.44 7.04; N 1.22 9.79 0.83; N 7.10 5.23 2.50; N 4.00 10.53 7.15; N 0.67 8.17 8.09; N 6.28 5.70 5.15; N 0.52 2.35 9.34; N 3.49 4.11 9.43; N 5.70 7.83 9.32; N 8.00 6.07 0.13; N 3.55 1.80 8.15; N 10.42 5.62 10.63; N 6.54 4.78 8.92; N 9.74 11.00 6.13; N 9.68 4.01 1.55; N 3.71 5.49 5.52; N 1.79 4.12 0.41; N 8.11 2.53 3.88; N 4.20 6.02 0.07; N 1.79 0.46 4.57; N 9.84 6.46 2.64; N 4.66 -0.06 10.83; N 0.69 4.41 3.82; N 6.48 10.63 7.97; N 10.19 1.55 0.14; N 2.85 9.27 9.44; N 1.33 10.86 7.02; N 6.55 8.68 5.98; N 7.34 0.06 5.31; N 4.33 2.74 1.15; N 6.09 1.95 9.53; N 1.99 6.57 10.15; N 2.35 2.26 2.77; N 1.38 6.52 5.55; N 1.91 1.32 0.31; N 1.28 7.48 2.82; N 8.94 3.47 9.86; N 3.55 7.44 7.37; N 3.48 10.95 1.89; N 4.55 0.87 5.06; N 1.80 2.73 6.23; N 9.97 8.98 1.91; N 0.52 10.61 9.81; N 7.31 3.14 0.84; Si 10.24 10.74 2.77; Si 10.71 7.88 3.07; Si 2.58 2.76 1.12; Si 9.53 5.67 7.01; Si 6.78 0.52 2.67; Si 9.12 8.83 9.85; Si 7.67 10.66 -0.01; Si 2.75 5.05 10.70; Si 4.99 4.45 5.22; Si 8.90 3.79 4.83; Si 10.31 4.84 2.98; Si 4.02 8.71 4.23; Si 6.28 6.44 8.36; Si 0.53 1.05 10.45; Si 8.06 4.67 1.16; Si 2.66 6.17 6.67; Ta 10.29 10.50 0.31; Ta 5.31 10.12 1.15; Ta 2.68 0.90 6.37; Ta 7.08 7.68 10.89; Ta 9.24 1.01 4.69; Ta 7.94 6.10 4.03; Ta 0.96 2.46 4.33; Ta 8.44 9.39 5.35; Ta 0.54 4.54 6.05; Ta 4.86 0.44 8.96; Ta 2.55 8.88 2.21; Ta 5.32 4.18 2.20; Ta 5.99 1.58 0.42; Ta 2.74 6.51 3.86; Ta 10.87 3.76 10.81; Ta 9.73 7.38 0.45; Ta 1.98 3.20 8.29; Ta 10.45 10.19 7.93; Ta 1.45 0.33 2.50; Ta 0.32 5.95 8.90; Ta 8.56 5.40 9.36; Ta 2.56 9.20 7.53; Ta 4.63 7.13 1.66; Ta 7.94 0.59 7.38; Ta 0.44 10.35 5.15; Ta 5.24 7.22 6.06; Ta 2.76 10.46 11.08; Ta 8.91 1.88 1.87; Ta 5.50 10.49 5.86; Ta 5.11 3.40 8.58; Ta 7.28 4.50 6.75; Ta 6.43 2.01 5.19; Ta 8.36 1.66 10.31; Ta 7.37 8.77 7.96; Ta 9.75 3.10 7.87; Ta 10.93 7.74 6.31; Ta 3.88 7.55 10.11; Ta 7.88 9.20 2.24; Ta 4.40 1.31 3.02; Ta 0.93 8.52 10.07"}, {"lattice": [[10.764, 0.214, 0.006], [0.208, 11.085, 0.106], [0.005, 0.107, 11.332]], "atoms": "N 3.59 6.99 5.29; N 5.47 3.11 2.90; N 6.34 9.85 11.10; N 5.43 7.36 7.21; N 8.04 8.61 2.64; N 2.58 10.69 0.70; N 9.12 0.53 9.65; N 5.27 9.62 5.65; N 7.14 4.95 6.69; N 3.55 1.34 10.17; N 0.60 8.51 0.15; N 5.29 5.78 1.90; N 3.34 4.68 2.98; N 3.36 1.65 2.22; N 10.13 5.01 7.31; N 5.50 1.00 0.51; N 4.53 0.92 7.28; N 8.92 8.61 10.12; N 5.47 6.53 10.06; N 10.19 3.59 3.81; N 4.33 4.11 5.91; N 7.05 11.24 4.06; N 4.59 3.71 0.19; N 10.09 2.24 6.53; N 8.13 6.44 4.42; N 9.23 10.40 0.86; N 1.87 9.44 5.49; N 4.71 10.20 2.18; N 9.34 9.71 4.56; N 4.40 1.14 4.58; N 0.85 1.55 8.82; N 1.30 3.36 1.62; N 2.96 6.49 8.59; N 2.01 0.95 6.67; N 3.59 8.71 10.58; N 0.52 5.86 9.80; N 7.56 2.51 11.27; N 4.38 3.35 8.74; N 3.17 7.98 1.95; N 5.70 7.66 3.89; N 10.43 7.55 5.87; N 3.26 9.53 7.58; N 1.63 5.30 5.20; N 0.21 1.34 0.23; N 6.47 0.86 9.24; N 8.12 10.96 7.16; N 1.98 3.61 7.37; N 10.93 10.55 7.53; N 1.06 8.44 8.75; N 9.65 3.33 9.54; N 10.00 0.94 3.96; N 1.95 3.57 10.35; N 2.91 5.88 0.09; N 1.90 2.72 4.33; N 7.13 2.35 6.13; N 6.97 3.89 9.09; Si 9.96 5.95 1.88; Si 5.48 10.88 8.57; Si 8.19 3.83 10.35; Si 8.27 5.69 0.24; Si 2.19 1.18 3.44; Si 1.60 9.27 7.28; Si 9.03 4.93 3.99; Si 2.97 9.76 2.24; Si 8.17 2.26 1.61; Si 4.61 4.21 1.83; Si 7.14 3.75 3.04; Si 8.63 7.68 8.53; Si 5.03 7.86 5.58; Si 10.33 1.76 9.99; Si 0.42 0.92 7.27; Si 8.00 1.03 8.36; Ta 0.42 6.70 7.83; Ta 8.73 6.19 6.37; Ta 10.61 2.18 2.33; Ta 7.01 7.88 10.58; Ta 7.22 6.37 2.52; Ta 1.19 4.66 3.27; Ta 1.54 7.39 5.05; Ta 3.97 5.15 9.80; Ta 3.44 10.88 5.83; Ta 9.26 8.27 0.93; Ta 3.86 3.12 4.35; Ta 4.37 8.45 8.72; Ta 7.08 9.18 4.47; Ta 8.84 10.86 2.82; Ta 0.57 10.40 0.96; Ta 4.39 10.69 11.08; Ta 9.62 7.83 3.91; Ta 5.39 0.89 2.53; Ta 10.42 9.76 9.68; Ta 7.38 0.29 11.23; Ta 4.55 7.10 0.50; Ta 5.47 2.54 10.35; Ta 6.17 0.49 5.86; Ta 1.93 7.50 10.33; Ta 6.26 8.99 1.69; Ta 8.54 3.46 7.51; Ta 2.94 1.94 8.27; Ta 0.35 3.76 5.77; Ta 6.81 9.04 7.22; Ta 5.78 3.58 7.19; Ta 0.66 4.03 8.84; Ta 1.07 7.62 2.15; Ta 9.35 9.46 6.53; Ta 2.23 1.86 0.49; Ta 3.91 6.67 3.29; Ta 6.58 6.12 8.33; Ta 1.20 4.89 0.25; Ta 2.88 5.44 6.79; Ta 8.85 2.31 4.83; Ta 0.88 10.26 3.83"}, {"lattice": [[11.0, 0.149, -0.114], [0.147, 11.075, -0.184], [-0.111, -0.185, 11.359]], "atoms": "N 9.73 4.95 2.02; N 4.57 5.16 0.31; N 1.30 9.31 10.34; N 9.59 9.69 0.27; N 3.03 0.51 9.66; N 5.50 7.35 6.56; N 6.06 10.34 6.26; N 4.68 10.86 4.22; N 3.17 10.37 6.62; N 10.03 0.70 10.91; N 10.53 7.19 10.82; N 3.83 2.48 4.59; N 4.08 8.74 1.52; N 5.64 11.07 1.81; N 5.99 8.46 4.19; N 7.30 8.87 2.05; N 0.67 0.81 8.95; N 8.87 2.42 4.44; N 10.47 6.61 7.68; N 6.74 2.69 2.08; N 5.04 2.14 0.17; N 4.76 5.78 9.26; N 7.33 4.59 6.54; N 1.46 5.40 0.33; N 5.02 10.23 10.70; N 0.83 3.63 8.44; N 2.99 9.06 4.01; N 2.80 0.52 1.01; N 1.91 0.25 3.46; N 9.82 3.76 6.66; N 2.76 7.57 6.01; N 0.54 9.63 7.48; N 8.10 0.44 2.96; N 3.62 8.42 8.99; N 0.14 9.73 4.43; N 7.59 0.65 0.28; N 1.06 2.70 4.32; N 9.96 7.73 2.33; N 0.87 2.60 0.34; N 8.44 9.58 4.72; N 6.65 5.31 1.87; N 2.93 3.45 1.86; N 1.71 7.72 1.77; N 6.66 0.72 8.66; N 4.45 2.44 8.32; N 8.04 7.05 7.48; N 2.58 4.76 6.33; N 9.38 2.49 1.57; N 1.82 6.34 9.03; N 8.38 6.04 -0.08; N 9.07 3.44 10.53; N 2.13 2.01 6.73; N 2.88 3.33 10.24; N 8.15 6.75 4.60; N 9.30 10.43 8.28; N 9.74 0.90 6.45; Si 7.35 1.97 3.59; Si 4.48 5.94 3.36; Si 3.39 6.86 9.72; Si 8.77 2.42 6.24; Si 3.93 0.56 11.15; Si 0.57 10.49 2.89; Si 10.17 2.53 0.05; Si 6.27 1.32 1.08; Si 0.24 5.57 4.59; Si 10.53 0.18 7.85; Si 6.07 4.15 5.39; Si 0.61 5.85 10.22; Si 2.10 3.82 0.30; Si 7.47 4.02 9.66; Si 5.08 9.36 9.18; Si 7.05 8.23 9.83; Ta 1.07 0.26 11.07; Ta 4.46 8.96 5.45; Ta 10.31 3.41 3.22; Ta 7.36 8.18 5.88; Ta 1.61 1.99 2.42; Ta 5.58 1.39 5.29; Ta 2.22 7.20 3.79; Ta 1.32 6.37 7.03; Ta 0.30 6.08 2.05; Ta 1.51 9.13 5.80; Ta 8.99 6.44 9.32; Ta 0.82 3.55 6.24; Ta 5.02 3.92 1.71; Ta 0.52 8.81 0.56; Ta 4.83 3.79 9.91; Ta 2.53 4.26 3.89; Ta 5.83 9.09 0.67; Ta 3.51 6.90 1.07; Ta 2.82 0.74 5.30; Ta 6.94 7.00 2.98; Ta 9.33 0.08 4.54; Ta 6.66 10.28 3.49; Ta 10.01 8.01 4.32; Ta 2.16 2.19 8.78; Ta 9.19 5.72 6.24; Ta 3.71 10.44 2.44; Ta 9.54 0.36 1.56; Ta 9.97 3.94 8.75; Ta 7.65 -0.01 7.19; Ta 6.21 6.03 11.10; Ta 6.57 2.75 7.73; Ta 9.81 8.47 7.36; Ta 4.75 0.39 7.85; Ta 6.28 5.89 7.80; Ta 2.23 9.87 8.73; Ta 8.50 10.48 10.19; Ta 8.66 7.86 0.77; Ta 4.09 6.04 5.78; Ta 8.23 4.26 1.10; Ta 3.89 3.25 6.51"}], "run_times": ["r²SCAN relaxations of a host's cell, and its pressures in PBEsol and RPBE, in the DFT code, 2 runs (112 atoms): 49 to 71 s each on one H100.", "r²SCAN relaxations of a host's cell, and its pressures in PBEsol and RPBE, in the DFT code, 2 runs (112 atoms): 68 to 75 s each on one H200.", "a search for open vacancies on the learned potential PET-MAD-S 1.6, 3 runs (112 atoms): 1,356 to 2,234 s each on 8 vCPUs (AMD EPYC, Intel Xeon).", "a search for paths on the learned potential PET-MAD-S 1.6, 3 runs (111 atoms): 2,133 to 2,575 s each on 4 vCPUs (AMD EPYC).", "r²SCAN relaxations and elastic bands in the DFT code, for a hop into a vacancy, 12 runs (111 atoms): 35 to 186 s each on one H200.", "searches for lower electronic states, and single points in r²SCAN, PBEsol and RPBE, in the DFT code, 2 runs (112 atoms): 42 to 57 s each on one H200.", "searches for lower electronic states, and single points in r²SCAN, PBEsol and RPBE, in the DFT code (112 atoms): 43 s on one H100.", "r²SCAN relaxations at two volumes in the DFT code (112 atoms): 16 s on one H200."]}